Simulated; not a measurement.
{"formula": "CsLiFeS2", "space_group": "Cmme", "property": "magnetic ground state among collinear orders", "method": {"name": "r²SCAN", "program": "dft", "known_error": "On insulators without a U in our tests, it told rightly whether a magnet has a net moment or is an antiferromagnet in 124 of 135, missed measured ordered moments by 0.4 μB on average, and gave an order to 9 of 22 that really have none. Its competing phases and elements may have used any of our builds. Put on one zero, their energies agreed within 0.13 meV per atom in nine of ten, but about one magnetic run in fifty ended in another state."}, "notes": ["The moments are spins alone, and a site's is that within a sphere whose radius is about 0.4 of its atom's shortest bond."], "caution": "Some of these results are doubtful; see the notes after them.", "structure": {"cell": {"a": 5.654, "b": 14.117, "c": 5.853}, "sites": [["Cs", "4g", 0, 0.25, 0.2461], ["Li", "4a", 0.25, 0, 0], ["Fe", "4b", 0.25, 0, 0.5], ["S", "8m", 0, 0.0907, 0.7343]], "relaxed_in": "r²SCAN", "starting_structure": "a calculated one from the Open Quantum Materials Database"}, "values": {"magnetic_order": "antiferromagnetic", "kind_of_order_is_decided_in_this_method": true, "net_moment_μB_per_formula_unit": 0.0, "site_moments_μB": {"Fe": [3.32, -3.32], "S": [0.14, -0.14]}, "list_of_orders": [{"order": "the ground state's order (spins opposed in none of the Fe–Fe pairs at 2.83 Å, all at 5.85 Å and all at 7.06 Å)", "energy_meV_per_magnetic_atom": -7.8}, {"order": "spins opposed in none of the Fe–Fe pairs at 2.83 Å, all at 5.85 Å and none at 7.06 Å", "energy_meV_per_magnetic_atom": -5.0}, {"order": "spins opposed in none of the Fe–Fe pairs at 2.83 Å, none at 5.85 Å and all at 7.06 Å", "energy_meV_per_magnetic_atom": -3.3}, {"order": "parallel spins", "energy_meV_per_magnetic_atom": 0}, {"order": "spins opposed in all of the Fe–Fe pairs at 2.83 Å, all at 5.85 Å and none at 7.06 Å", "energy_meV_per_magnetic_atom": 209}]}, "ground_state": {"method": "r²SCAN", "program": "dft", "energy_above_hull_meV_per_atom": 0}, "notes_on_the_results": {"notes": ["By their coarse meshes of k-points, the list's energies can be several meV off.", "Spins are parallel out to 5.65 Å, and opposed in all of the Fe–Fe pairs at 5.85 Å and in all at 6.50 Å.", "This is the lowest state found from 11 collinear starts. The list's distances and energies, per Fe, are from rougher runs with fewer k-points, on the structure relaxed from parallel spins. With the full k-points, and relaxed only where that promised a gain, this state lies 7.9 meV per Fe below parallel spins. Relaxing this order promised next to no gain, so its structure is the one to which the parallel start relaxed. The list leaves out further states, from +147 up.", "Without a U, the gap in r²SCAN of a compound with moments on an open d shell can be several times too narrow."]}}